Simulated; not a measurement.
{"property": "migration barrier of a dopant or an impurity", "host": "CdTe", "host_structure": "zinc-blende", "guest": "Zr", "defect": "interstitial Zr", "charge": 2, "unpaired_electrons": 2, "choice_of_charge": "A rough first look in r²SCAN tried the charges +4, +3, +2, +1 and 0. This one was taken as the lowest of those over part of the gap. It needn't be the stable one at a given Fermi level.", "definition": "The highest point of the lowest path that was found on which the guest can travel without end in at least one direction, counted from the defect's lowest form (a form is a relaxed local minimum), at a fixed charge and spin. As for diffusion in equilibrium, the path needn't pass through that form, though a guest that starts there has to get out of it first. The guest may take a host atom's site while that atom stays beside it (within 3.3 Å for the lowest form, unless the path has a lower one, and about 4.7 Å on the way, or 0.3 Å more in the larger cell). It leaves out the energy to form the defect, and any trapping at others.", "method": "Plane-wave PAW DFT in our DFT code, on the host's r²SCAN lattice, with the supercell fixed and all atoms free. Forms were relaxed from many starts and joined by climbing-image elastic bands, in r²SCAN at 420 eV, in 64 sites with 2×2×2 k-points. The search then went on from its low forms and hops in 128 sites with one mean-value k-point. In all it took 146 relaxations and 86 bands in r²SCAN. r²SCAN's barrier is from single points on the deciding structures, at 520 eV with 2×2×2 k-points. HSE06's adds to each of those the change from r²SCAN to HSE06 in the 64-site cell, where both relaxed the forms and the bands. HSE06 had no search of its own. The number of unpaired electrons was held, and a path on which it changes could be lower. A charged cell has a uniform background, and no correction, which would nearly cancel in a barrier. There is no zero-point, thermal, spin–orbit or added dispersion term.", "known_errors": "Against measured barriers of interstitials, r²SCAN missed 13 in covalent semiconductors, mostly silicon, by 0.11 eV on average (at worst 0.75 too low); 5 of H, Li and He in TiO₂, SnO₂ and In₂O₃ by 0.42 eV on average (at worst 1.15 too low); and 10 loosely measured ones, most in nitrides, by 0.43 eV on average (at worst 1.15 too low). HSE06 did about as well. None was of a halogen or in HfO₂, ZrO₂ or Al₂O₃, and a measured barrier can include trapping or be along a harder direction. The search can miss a lower form or path. A second one, with other random starts and twice the effort, moved 3 of 97 barriers by over 0.1 eV. VASP, on the same structures, came within 0.02 eV of 18 r²SCAN barriers of closed-shell defects in hosts with a gap, on average, and 0.11 at worst.", "doubts": ["Some of these results are doubtful; see the notes after them."], "migration_barrier_eV": {"r2SCAN": 1.17, "HSE06": null}, "r2SCAN_barrier_is_for_travel": "in all three dimensions", "why_null": {"HSE06": "The runs for its lowest form or its highest saddle gave no result."}, "directions": {"about": "These are r²SCAN's as relaxed, and those by extent count from form A. Directions and planes are in the conventional cell, and stand for their equivalents, which together may span more dimensions than one path does. All but the lowest had a lighter search, and so are upper bounds.", "r2SCAN_barriers_by_extent_of_travel_eV": {"in all three dimensions": 1.15}}, "path": {"about": "Structures and energies here are r²SCAN's as relaxed, before the final single points, and energies count from form A. A letter stands for all of a form's copies by symmetry, and a hop may be taken either way. Up to five of the lowest forms are listed, with those on the path. Other atoms than those named may lie well off their sites.", "forms": {"A": {"r2SCAN_energy_eV": 0.0, "is": "Zr between the sites. Nearest to the guest are 6 Te at 3.12 to 3.24 Å and 4 Cd at 3.13 to 3.22 Å."}, "B": {"r2SCAN_energy_eV": 0.4, "is": "Zr on a site of Cd, with a displaced Cd atom 3.1 Å from it. Nearest to the guest are 4 Te at 2.86 to 2.92 Å and 1 Cd at 3.11 Å."}, "C": {"r2SCAN_energy_eV": 0.46, "is": "Zr between the sites. Nearest to the guest are 4 Te at 2.89 to 2.94 Å, 2 Cd at 3.12 Å and 1 Cd at 3.53 Å."}, "D": {"r2SCAN_energy_eV": 0.49, "is": "Zr on a site of Cd, with a displaced Cd atom 3.0 Å from it. Nearest to the guest are 4 Te at 2.86 to 2.87 Å and 1 Cd at 3.05 Å."}}, "hops": [{"hop": 1, "between": ["A", "D"], "largest_moves": "Cd by 3.0 Å and Zr by 2.8 Å", "r2SCAN_energies_along_it_eV": [0.01, 0.12, 0.53, 1.08, 1.15, 0.77, 0.5], "is_the_highest": true, "its_moments_or_occupations_change_on_the_way": true}], "a_sequence_of_hops_that_repeats": [1, 1], "at_the_highest_saddle": "Nearest to the guest are 3 Te at 2.82 to 2.84 Å and 1 Cd at 3.03 Å."}, "other_spins_with_energies_over_this_lowest_form": [{"unpaired_electrons": 0, "is_a_closed_shell": true, "lowest_form_eV": {"r2SCAN": 0.07}, "top_of_its_path_eV": {"r2SCAN": 0.86}}], "r2SCAN_as_relaxed_by_sites_in_the_supercell_eV": {"64": 1.18, "128": 1.15, "64, for the larger cell's form and saddle": 1.18}, "structures": {"about": "The cells are the host's r²SCAN ones. The atoms are those within 4.5 Å of the guest, in Å from it, as r²SCAN relaxed them. The saddle needn't lie beside the lowest form.", "space_group": "F-43m (216)", "conventional_cell_ang": [[6.557, 0.0, 0.0], [0.0, 6.557, 0.0], [0.0, 0.0, 6.557]], "supercell_ang": [[0.0, 13.115, 13.115], [13.115, 0.0, 13.115], [13.115, 13.115, 0.0]], "lowest_form": ["Zr 0.00 0.00 0.00", "Te -0.02 3.12 0.02", "Te -3.12 0.01 0.01", "Cd 1.83 -1.83 1.75", "Cd 1.84 1.75 -1.83", "Te -0.02 0.01 3.14", "Cd -1.75 -1.85 -1.84", "Cd -1.86 1.85 1.87", "Te 3.23 0.00 0.00", "Te 0.00 -0.01 -3.23", "Te 0.00 -3.24 0.00"], "highest_saddle": ["Zr 0.00 0.00 0.00", "Te -0.96 2.49 0.93", "Te -1.13 -0.85 -2.45", "Te 2.43 -0.92 1.16", "Cd 2.30 -0.31 -1.95", "Cd 0.52 -2.53 2.71", "Cd -2.74 -2.48 -0.64", "Cd -2.67 0.88 2.61", "Te 2.24 2.55 -2.33", "Te -1.05 -4.10 0.97", "Te -1.06 -0.78 4.27", "Te -4.31 -0.78 0.98"]}, "notes_on_the_results": {"doubts": ["The search reached its limit of time before it had tried every likely hop, so a lower path is likelier than usual.", "If the spin changes on the way, to 0 unpaired electrons, the barrier in r²SCAN could be as low as 0.86 eV. The crossing between the spins wasn't calculated."]}, "warnings_in_any_run_including_those_set_aside": {"cutoff_below_recommended": "The cutoff of 420 eV is below the recommended 500 eV.", "changed_orbitals": "An atom's p, d or f electrons moved to other orbitals or atoms between two SCF runs.", "neb_electronic_states": "The barrier may be based on energies from two different electronic states.", "neb_end_point": "The last end point has a residual force of 0.096 eV/Å, so the barrier from this end point is underestimated.", "barrier_in_doubt": "The path is highest at an end point, so it has no barrier, to the accuracy of force_tolerance.", "lost_moment": "An atom or the cell lost its initial magnetic moment."}, "run_times": ["a first look at one charge, with several r²SCAN relaxations side by side, in our DFT code (65 atoms): 2,139 s on 16 vCPUs (AMD EPYC).", "a stretch of the search, which is many r²SCAN relaxations and elastic bands, in our DFT code, 8 runs (65 to 129 atoms): 2,319 to 7,788 s each on 32 vCPUs (AMD EPYC).", "r²SCAN single point, in our DFT code, 6 runs (65 atoms): 84 to 207 s each on 16 vCPUs (AMD EPYC).", "a stretch of the search, which is many r²SCAN relaxations and elastic bands, in our DFT code, 12 runs (65 to 129 atoms): 3,216 to 7,458 s each on 16 vCPUs (AMD EPYC).", "r²SCAN single point, at the higher cutoff and on the finer mesh, in our DFT code, 6 runs (129 atoms): 375 to 665 s each on 16 vCPUs (AMD EPYC).", "r²SCAN single point, at the higher cutoff and on the finer mesh, in our DFT code, 3 runs (129 atoms): 452 to 623 s each on 32 vCPUs (AMD EPYC, Intel Xeon).", "relaxations in r²SCAN and then in HSE06, in our DFT code, 2 runs (65 atoms): 1,010 to 1,397 s each on 32 vCPUs (AMD EPYC, Intel Xeon).", "elastic bands in r²SCAN and then in HSE06, with their ends' relaxations, in our DFT code, 3 runs (65 atoms): 1,635 to 5,439 s each on 32 vCPUs (AMD EPYC, Intel Xeon).", "relaxations in r²SCAN and then in HSE06, in our DFT code, 2 runs (65 atoms): 738 to 880 s each on 16 vCPUs (AMD EPYC).", "HSE06 single point, in our DFT code (65 atoms): 687 s on 16 vCPUs (AMD EPYC).", "r²SCAN single points that test a closed shell against spin-polarised states, in our DFT code (129 atoms): 875 s on 16 vCPUs (AMD EPYC).", "r²SCAN and HSE06 single points that test a closed shell against spin-polarised states, in our DFT code, 2 runs (65 atoms): 3,531 to 3,782 s each on 16 vCPUs (AMD EPYC)."]}